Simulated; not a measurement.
{"step": "Si(CH3)(OC(CF3)(CHC(CF3)(O)))* → SiOC(CF3)(CHC(CF3)(O))* + CH3*", "face": "Ir(111)", "about": "Part of a network of reactions for the thermal atomic layer deposition of Ir on itself. The slab was cut from the crystal at rev-vdW-DF2's lattice (a = 3.859 Å), and is 11.1 Å thick, with its lowest 67% of atoms held. In rev-vdW-DF2's tests of this slab with Cl, CO and an adatom, a finer k-mesh than the energies' moved an energy of adsorption by up to 0.02 eV (1.0%), a wider cell (where the site was the same) by 0.05 eV (2.3%), and more held layers by 0.06 eV (2.9%), where the percentages are of those energies' mean size.", "method": "Plane-wave PAW DFT in our DFT code. rev-vdW-DF2 made the structures and vibrations, from starts that learned potentials proposed, and r²SCAN+rVV10, optB88-vdW and RPBE are single points on those structures. optB88-vdW is close kin to rev-vdW-DF2, so their agreement shows little, and RPBE has no dispersion, so it binds large fragments too weakly. A star marks what is adsorbed. Each fragment is alone in its cell on a clean face, where a film that grows is crowded and rough. Energies are electronic, with no zero-point energy unless they say so. The slab is Ir150, with its lowest 100 atoms held, in a cell of 1.61 nm² by 30 Å, with a dipole correction. Its k-mesh is 2×2 shifted for structures and 3×3 shifted for energies, which are extrapolated from a Gaussian smearing of 0.2 eV. Each energy had a search for lower electronic states. rev-vdW-DF2's also tested for a magnet, and the other methods have spin only where it found one. Wavenumbers are with the slab held still, so by the reduced mass the stretch of a bond to one of its atoms is too low, by up to about half where that atom is much the lighter. Reactants and products are each at their lowest found, and apart, from runs that aren't among those timed here. Atoms count as bonded within 1.22 times the sum of their covalent radii plus 0.1 Å, and hollows of different stacking aren't told apart.", "search": "The learned potential PET-MAD began 18 scans and 40 guesses with the bonds half made, and refined the lowest, which it also tried at 24 other places. Another learned potential climbed from 32 copies of the lowest tops. DFT tried 2 of the lowest paths, and a lower one may exist. Moves between sites and conformers are taken to be faster than the step. One calculator jumped between all these structures, which is the likely cause of any warning on its trajectory's energy.", "known_errors": ["Against 15 barriers of small molecules on Ru, Rh, Ir and NiAl, derived from measurements (three are those of functionals that match molecular beams, one of them RPBE), the mean absolute error was 0.41 eV (46% of the mean size) in rev-vdW-DF2, 0.50 (55%) in r²SCAN+rVV10, 0.35 (39%) in optB88-vdW and 0.16 (18%) in RPBE. On average rev-vdW-DF2 put the 7 from the gas 0.56 eV (77%) too low, the 5 splittings on the surface 0.29 eV (31%) too low and the 3 recombinations 0.28 eV (22%) too high. In rev-vdW-DF2, 29 differences between them of over 0.2 eV (0.87 on average) were 58% off, and 86% had the right sign. So rev-vdW-DF2 missed our pass mark (0.2 eV and 25%, with differences under 50% off and 85% right in sign). RPBE met it. Trends between faces are barely tested. No measured case had a halogen, a precursor or a large ligand, or was on Mo or a silicide.", "A random 162 steps were searched again on PET-MAD alone, about three times as hard and from another seed. In rev-vdW-DF2 its top was over 0.1 eV lower (about 14% of a typical barrier) in 24, and that much higher in 11. Only 10 of the lower ones were converged saddles that lead to the products, and those were at most 0.5 eV lower.", "As a test of the program alone, VASP made r²SCAN+rVV10 single points on the same structures for 1099 steps of smaller fragments without spin. Its barriers differed from our DFT code's by a mean 0.004 eV (0.6% of their mean size), and by at most 0.03."], "outcome": "The top is a saddle that was converged on DFT's forces, with a negative curvature along its mode. DFT relaxations from its two sides gave the structures before and after it. Those could stop at 0.05 eV/Å, so either may be a shelf and no true minimum.", "top_above_the_reactants_eV": {"rev-vdW-DF2": 1.27, "r²SCAN+rVV10": 1.27, "optB88-vdW": 1.31, "RPBE": 1.18, "range": "0.13 eV, 10% of their mean size (0.04 eV without RPBE)"}, "reaction_energy_eV": {"rev-vdW-DF2": 0.73, "r²SCAN+rVV10": 0.71, "optB88-vdW": 0.75, "RPBE": 0.71, "range": "0.04 eV, 6% of their mean size (0.04 eV without RPBE)", "signs": "agree"}, "rates": {"about": "By transition-state theory, at kT/h over the highest in free energy of the top and the two sides, with no tunnelling, diffusion or count of equivalent paths. Where two fragments meet, a constant is per site, and is to be multiplied by both coverages. The adsorbate's atoms vibrate harmonically on a rigid slab, with imaginary modes and those under 50 cm⁻¹ raised to that, which understates the entropy of what is loosely bound.", "°C": [200, 300, 400], "forward": {"rev-vdW-DF2_zero_point_change_to_the_top_eV": -0.02, "rev-vdW-DF2_prefactor_over_the_top_at_300_°C_per_s": "2.0e+13", "log10_rate_constant_per_s": {"rev-vdW-DF2": [-0.1, 2.3, 4.0], "r²SCAN+rVV10": [-0.1, 2.3, 4.0], "optB88-vdW": [-0.5, 1.9, 3.6], "RPBE": [0.9, 3.1, 4.6], "range": [1.4, 1.2, 1.0], "range_without_RPBE": [0.4, 0.4, 0.4]}}, "backward": {"rev-vdW-DF2_zero_point_change_to_the_top_eV": -0.01, "rev-vdW-DF2_prefactor_over_the_top_at_300_°C_per_s": "3.2e+12", "log10_rate_constant_per_s": {"rev-vdW-DF2": [6.9, 7.9, 8.6], "r²SCAN+rVV10": [6.7, 7.7, 8.4], "optB88-vdW": [6.6, 7.7, 8.4], "RPBE": [7.7, 8.5, 9.1], "range": [1.1, 0.8, 0.7], "range_without_RPBE": [0.3, 0.2, 0.2]}}}, "in_rev-vdW-DF2": {"apart": {"Si(CH3)(OC(CF3)(CHC(CF3)(O)))*": "Si to 3 Ir; C to 1 Ir (×3); O to 1 Ir", "CH3*": "C to 1 Ir", "SiOC(CF3)(CHC(CF3)(O))*": "O to 1 Ir; C to 1 Ir (×3); Si to 3 Ir"}, "along_the_path": {"before": {"eV_against_the_top_on_the_structures_mesh": -1.02, "parting_C1–Si5_Å": 1.87, "bonded": "Si to 3 Ir; C to 1 Ir (×3); O to 1 Ir"}, "top": {"eV_against_the_top_on_the_structures_mesh": 0.0, "parting_C1–Si5_Å": 2.6, "bonded": "C to 1 Ir (×4); Si to 4 Ir; O to 1 Ir"}, "after": {"eV_against_the_top_on_the_structures_mesh": -0.01, "parting_C1–Si5_Å": 2.88, "bonded": "C to 1 Ir (×4); Si to 4 Ir; O to 1 Ir"}}, "at_the_top": {"bonds_to_the_slab_Å": {"C1–Ir(s)": [2.17], "Si5–Ir(s)": [2.26, 2.27, 2.5, 2.89], "C7–Ir(s)": [2.21], "C8–Ir(s)": [2.17], "C10–Ir(s)": [2.17], "O11–Ir(s)": [2.04]}, "own_bonds_Å": {"Si5–O6": 1.68, "O6–C7": 1.44, "C7–C8": 1.45, "C8–C10": 1.51, "C10–O11": 1.37, "C10–C12": 1.54, "C12–F13": 1.36, "C12–F14": 1.35, "C12–F15": 1.36, "C7–C16": 1.55, "C16–F17": 1.35, "C16–F18": 1.34, "C16–F19": 1.35}, "bader_charge_e": 0.39, "bader_charges_e": {"C1": -0.21, "Si5": 2.01, "O6": -1.26, "C7": 0.38, "C8": -0.06, "C10": 0.52, "O11": -0.92, "C12": 1.75, "F13": -0.64, "F14": -0.64, "F15": -0.61, "C16": 1.79, "F17": -0.63, "F18": -0.64, "F19": -0.61}, "work_function_eV": {"clean": 5.75, "with_it": 5.74}, "d_band_centre_of_the_bonded_atoms_when_clean_eV": -2.13, "largest_move_of_a_slab_atom_Å": 0.33, "wavenumbers_cm-1": "79i 27i 45 58 60 68 75 85 100 125 147 189 199 226 235 268 304 312 352 366 395 421 437 473 484 485 514 536 558 597 628 678 713 715 744 787 792 825 917 938 975 1064 1071 1090 1104 1120 1133 1182 1203 1247 1330 1386 1413 2902 2976 2992 3003", "structure_Å": "C1 0.00 0.00 2.48; H2 -0.04 1.10 2.57; H3 0.92 -0.34 2.97; H4 -0.89 -0.39 3.00; Si5 -0.03 -2.47 1.65; O6 -0.16 -3.49 2.97; C7 0.33 -4.75 2.49; C8 -0.69 -5.74 2.22; H9 -1.71 -5.41 2.48; C10 -0.54 -7.23 2.09; O11 0.76 -7.68 2.01; C12 -1.28 -7.99 3.21; F13 -2.58 -7.62 3.29; F14 -1.23 -9.33 3.04; F15 -0.71 -7.72 4.41; C16 1.64 -4.98 3.27; F17 2.33 -3.82 3.39; F18 2.50 -5.88 2.76; F19 1.31 -5.40 4.52; Ir(s) 0.00 -0.35 0.33; Ir(s) 0.05 -5.02 0.31; Ir(s) -1.51 -2.76 -0.02; Ir(s) 1.51 -2.74 0.00; Ir(s) -1.36 -7.47 0.10; Ir(s) 1.37 -7.49 0.07"}}, "notes": ["Whatever has over nine atoms other than H is in a wider cell than the rest. Each energy is taken against its own cell's clean slab."], "run_times": ["a search for a fragment's poses with the learned potential PET-MAD (169 atoms): 2,000 s on 16 vCPUs (AMD EPYC).", "a search for a step's saddles with the learned potential PET-MAD (169 atoms): 2,545 s on 16 vCPUs (AMD EPYC).", "rev-vdW-DF2 search for a saddle and its ends in our DFT code, with the learned potential PET-MAD choosing the steps, 2 runs (169 atoms): 1,985 to 3,065 s each on 16 vCPUs (AMD EPYC, Intel Xeon).", "rev-vdW-DF2 relaxation of a slab in our DFT code (150 atoms): 177 s on 16 vCPUs (AMD EPYC).", "a run of our DFT code that needed more memory, 2 runs (150 to 169 atoms): 260 to 364 s each on 16 vCPUs (AMD EPYC).", "rev-vdW-DF2 single point on a slab in our DFT code, with a search for lower electronic states, 2 runs (150 to 169 atoms): 727 to 962 s each on 32 vCPUs (AMD EPYC).", "r²SCAN+rVV10 single point on a slab in our DFT code, with a search for lower electronic states, 2 runs (150 to 169 atoms): 475 to 1,729 s each on 16 vCPUs (AMD EPYC, Intel Xeon).", "optB88-vdW single point on a slab in our DFT code, with a search for lower electronic states, 2 runs (150 to 169 atoms): 189 to 276 s each on 16 vCPUs (AMD EPYC).", "RPBE single point on a slab in our DFT code, with a search for lower electronic states, 2 runs (150 to 169 atoms): 123 to 346 s each on 16 vCPUs (AMD EPYC, Intel Xeon).", "rev-vdW-DF2 single point on a slab in our DFT code, with a search for lower electronic states (150 atoms): 111 s on 16 vCPUs (AMD EPYC).", "searches for saddles and their ends with a learned potential, and not DFT (169 atoms): 32 s on one shared H100.", "rev-vdW-DF2 force constants of an adsorbate by finite differences in our DFT code, 4 runs (169 atoms): 1,559 to 6,282 s each on 16 vCPUs (AMD EPYC, Intel Xeon)."]}